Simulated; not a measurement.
{"formula": "C2H3K2O5P", "space_group": "P2_1/c", "property": "relaxed structure and formation energy", "method": {"name": "r²SCAN+rVV10", "program": "dft", "known_error": "On molecular and organic crystals with hydrogen in our tests, none with a Hubbard U, it put 14 formation energies 0.1 eV per atom below their measured enthalpies, and made volumes 5% too small, on average. Its competing phases and elements may have used any of our builds. Put on one zero, their energies agreed within 0.13 meV per atom in nine of ten, but about one magnetic run in fifty ended in another state."}, "notes": ["The hull is built from a list of measured and predicted phases of these elements, in the same method. Most of those were relaxed by a learned potential and then loosely by DFT, which in a few left the potential's cell as it was.", "The formation energy leaves out zero-point energy, which matters with so much hydrogen.", "An organic compound can lie far above the hull and still keep, since its bonds change only over high barriers.", "The groups are judged by their atoms' distances, and leave out bonds to metals.", "A label such as K1 counts that element's sites, in the structure's order.", "The formation energy is relative to bcc K, H₂ molecules, graphite, black P (measured enthalpies usually start from red P or else from white P, which lies higher) and O₂ molecules.", "The gap in r²SCAN+rVV10 is typically 20 to 30% too narrow, by our tests."], "values": {"formation_energy_eV_per_atom": -1.529, "energy_above_hull_meV_per_atom": 105, "cohesive_energy_eV_per_atom": 4.76, "band_gap_eV": 5.71, "gap_is_direct": false, "least_direct_gap_eV": 5.72, "density_g_per_cm3": 2.3, "volume_Å3_per_atom": 12.01, "magnetic_order": "none", "covalent_groups_of_non_metals_per_formula_unit": {"C2H3O5P": 1}, "dimensions_of_bonding": 3, "is_polar": false, "nearest_neighbours_Å": {"H–O": 1.03, "H–C": 1.09, "C–O": 1.25, "P–O": 1.5, "K–O": 2.65}, "neighbours": {"K1": "8 O at 2.70 to 3.12 Å [distorted KO₈ cube; 2 more O at 3.57 to 3.66 Å]", "K2": "5 O at 2.65 to 2.80 Å and 2 C at 3.39 and 3.48 Å [2 more O at 3.44 to 3.45 Å]", "H1": "1 O at 1.03 Å, facing 1 O at 1.50 Å (O–H···O 177°)", "H2 and H3": "1 C at 1.09 Å", "C1": "2 O at 1.25 and 1.28 Å (124° apart) and 1 C at 1.51 Å", "C2": "2 H at 1.09 Å (111° apart), 1 C at 1.51 Å, 1 P at 1.83 Å (C–C–P 112°) and 2 K at 3.39 and 3.48 Å", "P": "3 O (1 at 1.50, 1 at 1.51 and 1 at 1.60 Å) and 1 C at 1.83 Å", "O1": "1 C at 1.28 Å and 2 K at 2.70 and 2.74 Å", "O2": "1 H at 1.03 Å, 1 P at 1.60 Å and 2 K at 2.76 and 2.95 Å", "O3": "1 C at 1.25 Å and 3 K (1 at 2.71, 1 at 2.75 and 1 at 2.77 Å)", "O4": "1 P at 1.51 Å and 4 K at 2.70 to 3.12 Å", "O5": "1 P at 1.50 Å and 2 K at 2.65 and 2.80 Å"}, "shortest_distances_of_other_pairs_Å": {"K–C": 3.29, "K–K": 3.42, "K–P": 3.55}, "lowest_mixture_of_other_formulas": [{"formula": "K2HPO4", "space_group": "Pna2_1", "share_of_atoms": 0.44, "formation_energy_eV_per_atom": -2.25}, {"formula": "K3PO4·7H2O", "space_group": "P2_1", "share_of_atoms": 0.319, "formation_energy_eV_per_atom": -1.471}, {"formula": "C", "share_of_atoms": 0.154}, {"formula": "KH2PO4", "space_group": "Fdd2", "share_of_atoms": 0.088, "formation_energy_eV_per_atom": -1.998, "structure_is_from": "the Materials Project"}], "energy_above_that_mixture_meV_per_atom": 105}, "structure": {"cell": {"a": 9.189, "b": 10.071, "c": 6.793, "beta": 96.65}, "sites": [["K", "4e", 0.0569, 0.2283, 0.0384], ["K", "4e", 0.4382, 0.202, 0.0331], ["H", "4e", 0.045, 0.5255, 0.7628], ["H", "4e", 0.2978, 0.6902, 0.1051], ["H", "4e", 0.4142, 0.5461, 0.1501], ["C", "4e", 0.1919, 0.5158, 0.2027], ["C", "4e", 0.3052, 0.5821, 0.0925], ["P", "4e", 0.2824, 0.5372, 0.8299], ["O", "4e", 0.069, 0.575, 0.2017], ["O", "4e", 0.1258, 0.5946, 0.7454], ["O", "4e", 0.2194, 0.0952, 0.7814], ["O", "4e", 0.2785, 0.1124, 0.3147], ["O", "4e", 0.3988, 0.609, 0.733]], "relaxed_in": "r²SCAN+rVV10", "before_relaxation": {"source": "a measured one from the Crystallography Open Database", "space_group": "P2_1/c", "cell": {"a": 9.26, "b": 10.163, "c": 6.885, "beta": 95.95}, "sites": [["K", "4e", 0.05, 0.2246, 0.0344], ["K", "4e", 0.4332, 0.204, 0.0222], ["H", "4e", 0.0504, 0.5424, 0.7497], ["H", "4e", 0.2965, 0.6638, 0.1166], ["H", "4e", 0.398, 0.5465, 0.1455], ["C", "4e", 0.1884, 0.5118, 0.1972], ["C", "4e", 0.3027, 0.5782, 0.0905], ["P", "4e", 0.2844, 0.5397, 0.8304], ["O", "4e", 0.068, 0.572, 0.2004], ["O", "4e", 0.1294, 0.5962, 0.7498], ["O", "4e", 0.2133, 0.1, 0.7704], ["O", "4e", 0.2825, 0.1079, 0.3052], ["O", "4e", 0.3992, 0.6155, 0.7405]]}}, "measured": ["Measured at 150 K: a = 9.260 Å, b = 10.163 Å, c = 6.885 Å and β = 95.95° (Lis, Acta Crystallographica C, 1997; COD 2005886). The relaxed volume is 3.1% smaller. In the measured cell, the relaxed fractional coordinates put every atom but H within 0.11 Å of its measured place, and every H within 0.28 Å. A measured place of H is often rough, above all where it was found with X-rays, which hardly see H and put it too near the atom that it is bonded to."], "notes_on_the_results": {"notes": ["DFT reaches this structure both by itself and after a learned potential has taken the relaxation's first steps. No distortion of lower symmetry was looked for, except any that an order of spins or orbitals brings, so the crystal may be unstable against one.", "No other structure of this formula was found to lie lower.", "No moments survive from a start with parallel spins.", "The band gap is indirect, from Γ to a point near k = (0, 0.33, 0). At their nearest, the two edges' k-points lie 0.21 Å⁻¹ apart. The least direct gap lies at Γ. Here k is in the reciprocal axes of the conventional cell."]}, "run_times": {"relaxation_and_ground_state": ["The learned potential PET-MAD, first guess at the structure, which DFT may not use (52 atoms): 17 s on 4 vCPUs (AMD EPYC).", "r²SCAN+rVV10 single point, 3 runs (52 atoms): from 14 s to 29 s (both of those: 20 k-points, spin-polarised) on 16 vCPUs, summing to 63 s.", "r²SCAN+rVV10 relaxation, 2 runs (52 atoms, 11 steps): 23 s (12 k-points) and 28 s (20 k-points) on 16 vCPUs (AMD EPYC).", "r²SCAN+rVV10 single point with band energies, 2 runs (52 atoms, 20 k-points): 13 s (bands at 14 k-points) and 34 s (bands at 69 k-points) on 16 vCPUs (AMD EPYC).", "Together these used 44 vCPU-minutes."]}}